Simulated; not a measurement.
{"material": "amorphous Al₀.₆Zr₀.₄O₁.₇ on monolayer MoSe₂", "family": "amorphous insulators on monolayer channels", "design": {"channel": "MoSe2", "host": "Al", "guest": "Zr", "share": 0.4, "nitrogen": 0}, "what": "one cell of amorphous Al₀.₆Zr₀.₄O₁.₇", "formula": "Al24Zr16O68", "method": "Quenched from the melt with the learned potential PET-MAD, which also gave the vibrations, and relaxed with its cell in r²SCAN (our DFT code). The gap with vibrations is from one snapshot, so its difference from the gap at rest is noisy. A gap is at Γ. It passes over one filled level for every 20 anions, and up to as many empty ones that are spread over fewer than ten atoms. The optical permittivity is from r²SCAN in VASP.", "check_against_measurements": {"summary": "This method failed its check, against 20 barriers for holes by photoemission on MoS₂ and WS₂ of one or more layers. A change of insulator was 1.31 eV off (root mean square), where 0.5 was allowed and predicting no change gives 1.28. The values were 1.0 eV off, and the worst, one each of TiO₂ and ZnO, 2.5 eV. Three changes of channel on silica were 0.95 eV off, against 0.57. Six conduction edges by internal photoemission were from 0.4 eV too low to 1.4 eV too high. These figures are from before hydrogen was tethered to the anions in the melt. The channel's gap, which the barrier for electrons subtracts, is unchecked, as are the density, the permittivity and the bonds.", "properties": {}}, "caveats": ["By our own rule, a cell is partly crystallised if its cations' strongest Bragg peak is over half a perfect crystal's. Glassy ones have 0.15 to 0.4 of it, and some lie between.", "The hybrid's gaps of these glasses can miss those of real films by about 2 eV either way. Silica's is 9.9 eV against a measured 8.9 (Afanas'ev and Stesmans, 2000)."], "quench_ps": 14.1, "partly_crystallised": false, "density_g_cm3": 4.026, "optical_permittivity_zz": 3.422, "gap_ev": {"r2scan": 4.656, "hse06": 5.784, "dielectric_dependent_pbe0": 6.965, "dielectric_dependent_pbe0_with_vibrations": 6.987}, "cations": {"Al": {"anions_around": 4.542, "median_bond_angstrom": 1.8}, "Zr": {"anions_around": 6.562, "median_bond_angstrom": 2.14}}, "largest_force_left_ev_angstrom": 0.05, "structure_from_learned_potential": {"lattice_angstrom": [[10.98, 0.0, 0.0], [0.0, 10.98, 0.0], [0.0, 0.0, 10.98]], "sites_fractional": [["O", 0.5778, 0.4872, 0.6623], ["Al", 0.721, 0.4616, 0.1226], ["O", 0.3942, 0.6226, 0.7672], ["O", 0.3889, 0.3531, 0.3262], ["Al", 0.3187, 0.7478, 0.32], ["Al", 0.8978, 0.3502, 0.6119], ["O", 0.0157, 0.4313, 0.8984], ["O", 0.0769, 0.7018, 0.5922], ["Al", 0.9173, 0.5682, 0.9309], ["O", 0.0193, 0.6491, 0.8201], ["O", 0.7881, 0.2191, 0.0642], ["Zr", 0.6236, 0.7536, 0.4551], ["Al", 0.6416, 0.1484, 0.8046], ["O", 0.8296, 0.4104, 0.2329], ["O", 0.7831, 0.113, 0.8681], ["O", 0.8001, 0.0277, 0.194], ["Al", 0.43, 0.0182, 0.887], ["Al", 0.4859, 0.6358, 0.904], ["O", 0.7454, 0.6406, 0.5512], ["O", 0.7452, 0.8947, 0.993], ["O", 0.081, 0.2142, 0.7911], ["O", 0.3432, 0.3356, 0.8342], ["O", 0.808, 0.8422, 0.7398], ["O", 0.5509, 0.4965, 0.9302], ["O", 0.9626, 0.0949, 0.9992], ["Al", 0.0737, 0.139, 0.6508], ["Zr", 0.3765, 0.45, 0.6776], ["O", 0.2884, 0.8445, 0.6368], ["O", 0.7972, 0.1229, 0.4164], ["O", 0.6849, 0.6181, 0.1255], ["O", 0.833, 0.3352, 0.7585], ["O", 0.1633, 0.9673, 0.1372], ["O", 0.9702, 0.4927, 0.6279], ["Al", 0.4276, 0.7754, 0.7297], ["Zr", 0.691, 0.4629, 0.8087], ["Zr", 0.7955, 0.2172, 0.2482], ["O", 0.586, 0.9842, 0.7845], ["O", 0.1485, 0.9277, 0.9085], ["O", 0.3201, 0.5337, 0.504], ["O", 0.5911, 0.3576, 0.1372], ["Zr", 0.2723, 0.8358, 0.0252], ["O", 0.4404, 0.7772, 0.418], ["Al", 0.5926, 0.9911, 0.6136], ["Zr", 0.3255, 0.0281, 0.2187], ["O", 0.9643, 0.2149, 0.5634], ["O", 0.6135, 0.303, 0.8381], ["O", 0.3571, 0.5975, 0.2653], ["O", 0.3915, 0.6814, 0.0184], ["Zr", 0.2286, 0.3089, 0.1635], ["Al", 0.6893, 0.8626, 0.8411], ["O", 0.52, 0.1414, 0.926], ["Zr", 0.9026, 0.2683, 0.9178], ["Al", 0.6667, 0.5003, 0.5284], ["Al", 0.1081, 0.047, 0.0122], ["O", 0.653, 0.1455, 0.6332], ["O", 0.2713, 0.9447, 0.4076], ["Al", 0.6955, 0.2173, 0.496], ["Zr", 0.8426, 0.948, 0.3759], ["O", 0.2151, 0.1772, 0.3017], ["Al", 0.8077, 0.0524, 0.0258], ["O", 0.9749, 0.2409, 0.286], ["O", 0.5676, 0.552, 0.4156], ["Zr", 0.3535, 0.1845, 0.4677], ["Zr", 0.7768, 0.7681, 0.1344], ["O", 0.7057, 0.8048, 0.3025], ["O", 0.3623, 0.8687, 0.8459], ["O", 0.0896, 0.3727, 0.4271], ["Zr", 0.8961, 0.7075, 0.6665], ["Al", 0.4183, 0.5023, 0.38], ["O", 0.3506, 0.8437, 0.2007], ["O", 0.1869, 0.1701, 0.539], ["Al", 0.3115, 0.581, 0.1129], ["O", 0.7601, 0.3676, 0.5259], ["O", 0.4547, 0.1151, 0.3219], ["O", 0.6331, 0.2621, 0.352], ["Al", 0.0664, 0.507, 0.7651], ["Al", 0.3849, 0.8971, 0.5159], ["Zr", 0.4821, 0.3184, 0.9788], ["Al", 0.2237, 0.9407, 0.7625], ["Al", 0.988, 0.4087, 0.2955], ["Al", 0.5041, 0.2639, 0.2508], ["O", 0.382, 0.9868, 0.0385], ["O", 0.9208, 0.6528, 0.0703], ["O", 0.4233, 0.3103, 0.5719], ["O", 0.3996, 0.2167, 0.1271], ["Al", 0.23, 0.2217, 0.8525], ["O", 0.0975, 0.9798, 0.6637], ["O", 0.1829, 0.6811, 0.1061], ["Zr", 0.0381, 0.672, 0.2212], ["O", 0.688, 0.9258, 0.4976], ["O", 0.3314, 0.4318, 0.0666], ["O", 0.1928, 0.47, 0.6797], ["O", 0.1662, 0.7225, 0.3705], ["Al", 0.0706, 0.1904, 0.4125], ["O", 0.0233, 0.0213, 0.41], ["O", 0.9861, 0.5635, 0.3581], ["O", 0.8023, 0.4417, 0.98], ["O", 0.9196, 0.8326, 0.5021], ["Zr", 0.1032, 0.8744, 0.5004], ["O", 0.3023, 0.0848, 0.7998], ["O", 0.8031, 0.6067, 0.8132], ["Zr", 0.127, 0.5449, 0.5009], ["O", 0.5734, 0.7511, 0.8422], ["O", 0.1846, 0.1976, 0.0108], ["O", 0.1049, 0.4436, 0.1842], ["O", 0.4464, 0.0412, 0.5555], ["O", 0.931, 0.8155, 0.241], ["O", 0.5228, 0.8312, 0.6136]]}, "structure_after_r2scan": {"lattice_angstrom": [[11.022, 0.047, -0.002], [0.047, 10.861, -0.039], [-0.002, -0.039, 11.01]], "sites_fractional": [["O", 0.5781, 0.4934, 0.6611], ["Al", 0.7201, 0.4614, 0.1217], ["O", 0.3959, 0.6221, 0.7718], ["O", 0.3885, 0.3548, 0.3281], ["Al", 0.3138, 0.7588, 0.3243], ["Al", 0.896, 0.349, 0.6134], ["O", 0.0128, 0.431, 0.8957], ["O", 0.0771, 0.7006, 0.5936], ["Al", 0.9137, 0.5682, 0.9279], ["O", 0.0156, 0.6503, 0.819], ["O", 0.7897, 0.2208, 0.0651], ["Zr", 0.6245, 0.7529, 0.4527], ["Al", 0.64, 0.1495, 0.803], ["O", 0.8281, 0.4109, 0.233], ["O", 0.7807, 0.116, 0.8681], ["O", 0.7993, 0.0264, 0.1926], ["Al", 0.4334, 0.02, 0.8886], ["Al", 0.488, 0.6371, 0.9075], ["O", 0.7469, 0.64, 0.5479], ["O", 0.7445, 0.8963, 0.9911], ["O", 0.0823, 0.2128, 0.7909], ["O", 0.3402, 0.3379, 0.8388], ["O", 0.8046, 0.8443, 0.7367], ["O", 0.5532, 0.4966, 0.934], ["O", 0.9611, 0.0925, 0.9973], ["Al", 0.0773, 0.1389, 0.6491], ["Zr", 0.3772, 0.4508, 0.6797], ["O", 0.2931, 0.8419, 0.6401], ["O", 0.7994, 0.1235, 0.4156], ["O", 0.6841, 0.62, 0.1241], ["O", 0.8292, 0.3328, 0.7579], ["O", 0.1652, 0.9693, 0.1363], ["O", 0.9714, 0.4904, 0.6277], ["Al", 0.4309, 0.775, 0.7313], ["Zr", 0.6881, 0.4613, 0.8075], ["Zr", 0.7951, 0.2171, 0.2484], ["O", 0.5835, 0.9859, 0.7829], ["O", 0.1504, 0.9298, 0.9076], ["O", 0.3214, 0.5336, 0.5079], ["O", 0.5905, 0.3568, 0.1374], ["Zr", 0.2732, 0.8367, 0.0249], ["O", 0.443, 0.7747, 0.4173], ["Al", 0.5923, 0.9901, 0.6118], ["Zr", 0.3284, 0.0303, 0.2143], ["O", 0.9684, 0.2161, 0.5627], ["O", 0.5974, 0.3043, 0.8249], ["O", 0.3541, 0.6026, 0.269], ["O", 0.3923, 0.682, 0.0201], ["Zr", 0.2275, 0.3124, 0.1666], ["Al", 0.6889, 0.8635, 0.8404], ["O", 0.527, 0.1403, 0.9338], ["Zr", 0.9017, 0.267, 0.9172], ["Al", 0.6661, 0.5005, 0.5277], ["Al", 0.1069, 0.0482, 0.0129], ["O", 0.6531, 0.144, 0.6311], ["O", 0.2709, 0.9283, 0.4064], ["Al", 0.6951, 0.216, 0.495], ["Zr", 0.8437, 0.946, 0.3764], ["O", 0.2162, 0.1762, 0.3014], ["Al", 0.8059, 0.0533, 0.0253], ["O", 0.9746, 0.2397, 0.2862], ["O", 0.5677, 0.5501, 0.4144], ["Zr", 0.3561, 0.1878, 0.467], ["Zr", 0.7776, 0.7702, 0.1342], ["O", 0.709, 0.8044, 0.303], ["O", 0.3644, 0.8692, 0.8477], ["O", 0.0966, 0.3707, 0.4224], ["Zr", 0.8943, 0.7073, 0.6651], ["Al", 0.4169, 0.507, 0.3814], ["O", 0.3528, 0.8441, 0.1987], ["O", 0.1903, 0.1675, 0.5375], ["Al", 0.3132, 0.5855, 0.1168], ["O", 0.7599, 0.3665, 0.5264], ["O", 0.4544, 0.1146, 0.3216], ["O", 0.6316, 0.2614, 0.3522], ["Al", 0.0667, 0.5071, 0.7646], ["Al", 0.386, 0.8932, 0.5181], ["Zr", 0.4802, 0.3196, 0.9788], ["Al", 0.2271, 0.9411, 0.7634], ["Al", 0.9861, 0.4081, 0.2967], ["Al", 0.5038, 0.2648, 0.2508], ["O", 0.383, 0.9889, 0.038], ["O", 0.9191, 0.6515, 0.0684], ["O", 0.4273, 0.3091, 0.5752], ["O", 0.3974, 0.2176, 0.1285], ["Al", 0.2285, 0.2236, 0.8552], ["O", 0.102, 0.9788, 0.6634], ["O", 0.1828, 0.6834, 0.1065], ["Zr", 0.0379, 0.6654, 0.2194], ["O", 0.6877, 0.9263, 0.4958], ["O", 0.3297, 0.4339, 0.0708], ["O", 0.1933, 0.4691, 0.6806], ["O", 0.1633, 0.7167, 0.3708], ["Al", 0.0735, 0.189, 0.4104], ["O", 0.0254, 0.0194, 0.4103], ["O", 0.9838, 0.5625, 0.3609], ["O", 0.7996, 0.4404, 0.978], ["O", 0.9193, 0.8316, 0.503], ["Zr", 0.1027, 0.8706, 0.501], ["O", 0.3053, 0.0871, 0.8021], ["O", 0.8011, 0.6049, 0.8088], ["Zr", 0.1274, 0.5434, 0.5008], ["O", 0.574, 0.7519, 0.8439], ["O", 0.1824, 0.2007, 0.0128], ["O", 0.0994, 0.4472, 0.1832], ["O", 0.4456, 0.04, 0.5526], ["O", 0.9316, 0.8123, 0.2408], ["O", 0.5249, 0.8293, 0.6141]]}, "run_times": ["r²SCAN and HSE06 on the channel in our DFT code, 2 runs (3 to 12 atoms): 10 to 58 s each on 16 vCPUs (AMD EPYC).", "melt, quench and vibrations of the glass with PET-MAD, 6 runs (108 atoms): 985 to 3,198 s each on 4 vCPUs (AMD EPYC, Intel Xeon).", "r²SCAN relaxation of the glass in our DFT code, 6 runs (108 atoms): 69 to 282 s each on 16 vCPUs (AMD EPYC, Intel Xeon).", "levels of the glass in our DFT code, once with HSE06 and twice with dielectric-dependent PBE0, 6 runs (108 atoms): 236 to 320 s each on 16 vCPUs (AMD EPYC).", "melt and quench of the film with PET-MAD, 16 runs (147 atoms): 2,376 to 3,524 s each on 4 vCPUs (AMD EPYC).", "relaxation of the sheet on the film with PET-MAD and D3, 16 runs (183 atoms): 466 to 1,079 s each on 4 vCPUs (AMD EPYC).", "r²SCAN+rVV10 relaxation of the stack in our DFT code, 16 runs (183 atoms): 92 to 202 s each on 16 vCPUs (AMD EPYC, Intel Xeon)."]}